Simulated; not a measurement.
{"formula": "TiMnNiAl", "space_group": "F-43m", "property": "lattice thermal conductivity", "of": {"temperature_K": 300}, "method": {"name": "the phonons' Boltzmann equation with three-phonon, four-phonon and isotope scattering but none by electrons, and wave-like tunnelling between branches, on forces from r²SCAN", "program": "The DFT code, phono3py 4.13 and FourPhonon 1.3, with our own scripts for the force constants", "known_error": "In our test of r²SCAN near 300 K on 44 crystals that are bonded in three dimensions, it lay typically 13% above single crystals' measured values and 50% above polycrystals', and one in ten was off by a factor of 2. None of those was a metal or a magnet, or held hydrogen."}, "notes": ["The conductivity is a mean over directions, for the perfect lattice as it is at 0 K, whether or not that survives to this temperature.", "The force constants were fitted to the forces in 84 randomly displaced supercells, without the long-range forces of Born charges, which need a gap.", "In r²SCAN the crystal has no gap, or one of under 0.1 eV. Heat that electrons carry, which is most of a good metal's, is left out, and so is their scattering of phonons. In our test, InAs, InSb and black phosphorus, whose calculated gaps are under 0.1 eV, came within 13% of their measured conductivities. Cu, TiC and θ-TaN came within 15% of the lattice's part in published calculations that have that scattering, but W was 4 times as high. Al was about 2 to 3.5 times as high as published even without it. TiN, HfN, TaC and NbC, which were checked for their high values, were 4 to 9 times as high as published lattice parts.", "The strongest bonds set the cubic forces' share, which says little of a loosely held atom.", "The carriers' medians are weighted by the heat that each mode carries, and that of the free path needn't be the product of the other two. These medians follow whichever modes still carry the heat, so more scattering can raise them.", "Branches are counted from the lowest at each wavevector.", "The phonons' mesh has 3,375 wavevectors, and a listed mode's share of the heat is that of all its equivalent wavevectors together. The modes nearest Γ also stand for the longer waves that the mesh misses, so their shares, and those of the lowest frequencies, depend on the mesh.", "The grains' walls are taken to scatter every phonon.", "The crystal is taken as perfectly ordered, and any mixing of its elements on one kind of site, as in a solid solution, would usually lower the conductivity, and greatly if their masses differ widely.", "The heat capacity and the diffusivity too are the vibrations' alone.", "The supercells' electrons are smeared by 0.2 eV, which weakens any anomaly that comes from the Fermi surface.", "Wavevectors q are in the reciprocal axes of the conventional cell."], "caution": "The crystal's structure or ground state is in some doubt; see the notes after the results.", "values": {"conductivity_W_per_m_K": 39, "isotopically_pure_conductivity_W_per_m_K": 46, "conductivity_in_100_nm_grains_W_per_m_K": 24, "frequency_below_which_heat_is_carried_in_100_nm_grains_cm-1": {"50%": 171, "90%": 267}, "percent_of_heat_by_the_lowest_three_branches_in_100_nm_grains": 66, "lattice_thermal_diffusivity_mm2_per_s": 13, "isochoric_heat_capacity_MJ_per_m3_K": 2.92, "heat_carriers": {"median_free_path_nm": 40, "median_speed_km_per_s": 3.7, "median_lifetime_ps": 13, "percent_of_heat_capacity_that_carries_half_the_heat": 4.5}, "frequency_below_which_heat_is_carried_cm-1": {"50%": 152, "90%": 257}, "percent_of_heat_by_frequency_cm-1": {"0 to 50": 12, "50 to 100": 18, "100 to 150": 19, "150 to 200": 23, "200 to 250": 15, "250 to 300": 12, "over 300": 1}, "percent_of_heat_by_branch": {"1": 22, "2": 24, "3": 29, "4": 4, "5": 4, "6": 5, "7 to 12": 12}, "modes_that_carry_the_most_heat": [{"branch": 3, "at": "q = (1/15, 1/15, 1/15)", "equivalent_wavevectors": 8, "frequency_cm-1": 49, "speed_km_per_s": 7.3, "lifetime_ps": 91, "percent_of_heat": 4.4}, {"branch": 3, "at": "q = (1/5, 1/15, 1/15)", "equivalent_wavevectors": 24, "frequency_cm-1": 90, "speed_km_per_s": 6.8, "lifetime_ps": 25, "percent_of_heat": 2.3}, {"branch": 3, "at": "q = (2/15, 0, 0)", "equivalent_wavevectors": 6, "frequency_cm-1": 55, "speed_km_per_s": 7.0, "lifetime_ps": 69, "percent_of_heat": 2.2}, {"branch": 3, "at": "q = (1/3, 1/5, 1/15)", "equivalent_wavevectors": 48, "frequency_cm-1": 154, "speed_km_per_s": 5.7, "lifetime_ps": 16, "percent_of_heat": 1.8}, {"branch": 2, "at": "q = (1/15, 1/15, 1/15)", "equivalent_wavevectors": 8, "frequency_cm-1": 28, "speed_km_per_s": 4.2, "lifetime_ps": 110, "percent_of_heat": 1.8}, {"branch": 1, "at": "q = (1/15, 1/15, 1/15)", "equivalent_wavevectors": 8, "frequency_cm-1": 28, "speed_km_per_s": 4.2, "lifetime_ps": 110, "percent_of_heat": 1.8}, {"branch": 3, "at": "q = (2/15, 2/15, 0)", "equivalent_wavevectors": 12, "frequency_cm-1": 78, "speed_km_per_s": 7.0, "lifetime_ps": 28, "percent_of_heat": 1.5}, {"branch": 2, "at": "q = (1/5, 1/15, 1/15)", "equivalent_wavevectors": 24, "frequency_cm-1": 55, "speed_km_per_s": 4.3, "lifetime_ps": 38, "percent_of_heat": 1.4}], "heat_capacity_weighted_anharmonic_linewidth_percent_of_frequency": 0.26, "cubic_forces_at_classical_thermal_displacements_percent_of_harmonic": 10, "four_phonon_percent_of_heat_carrying_phonons_scattering": 5, "tunnelling_percent_of_conductivity": 0}, "structure": {"cell": {"a": 5.836}, "sites": [["Ti", "4a", 0, 0, 0], ["Mn", "4c", 0.25, 0.25, 0.25], ["Ni", "4d", 0.75, 0.75, 0.75], ["Al", "4b", 0.5, 0.5, 0.5]], "relaxed_in": "r²SCAN", "starting_structure": "a calculated one from the Open Quantum Materials Database"}, "ground_state": {"method": "r²SCAN", "program": "dft", "energy_above_hull_meV_per_atom": 78, "magnetic_order": "none"}, "notes_on_the_results": {"notes": ["The conductivity would be 6% higher without four-phonon scattering, and 2% lower in the relaxation-time approximation.", "Our own correction for the longest sound waves, which phono3py's mesh samples poorly, gives 6% of the conductivity.", "By the fitted force constants, the lowest optical mode at Γ is 257 cm⁻¹, with 66% of its kinetic energy on Ni and 25% on Mn; and the lowest mode of the waves that double the cell, at L, is 174 cm⁻¹, moving the atoms mostly across the wavevector, with 61% of its kinetic energy on Ni and 31% on Ti. A mode can be low because its atoms are heavy, so these shares needn't show which atom is held most loosely.", "A separate calculation of its harmonic spectrum, by frozen waves, found no imaginary mode at its own wavevectors.", "The remaining notes are on the crystal's structure and ground state.", "The ground state's bands, in r²SCAN, touch or overlap only slightly, and that functional can close a real gap."]}, "run_times": {"this_property": ["Drawing of randomly displaced supercells: 1 s on 4 vCPUs (AMD EPYC).", "r²SCAN single point, 82 runs: from 12 s (16 atoms, 5×5×5 k-mesh) to 50 s (32 atoms, 120 k-points) on 16 vCPUs (AMD EPYC), summing to 28 min.", "r²SCAN single point, 6 runs (16 atoms, 96 k-points): 30 to 34 s each on 4 vCPUs (AMD EPYC), summing to 3.3 min.", "phono3py and FourPhonon, phonon Boltzmann transport with three-phonon scattering and randomly sampled four-phonon processes, after a fit of force constants to given forces (4 atoms, 3,375 three-phonon q-points): 2.0 min on 16 vCPUs (AMD EPYC).", "Together these used 8.1 vCPU-hours."]}}